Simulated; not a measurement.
{"formula": "NaTl2AlF6", "space_group": "R-3m", "property": "band gap", "method": {"name": "HSE06, without phonons or spin–orbit coupling, but for the values that name the coupling", "program": "dft", "known_error": "In our tests on ten halides of Tl or Pb, HSE06 without spin–orbit coupling missed the measured gap by 0.3 eV on average, either way."}, "notes": ["HSE06's band edges were sought on its k-mesh, at points where the ground state's bands lie at or near their edges, and where its own levels pointed to a narrower gap. So a place that symmetry doesn't fix is usually taken from those bands, and is only rough.", "The change that spin–orbit coupling makes to the gap is from HSE06 made self-consistent with it.", "In our tests on five halides of Tl or Pb, HSE06's gap with the coupling was 0.4 to 1.0 eV narrower than the measured one.", "Coordinates of k are in the reciprocal axes of the conventional cell."], "values": {"band_gap_eV": 5.96, "gap_type": "indirect", "valence_top_at": "near k = (0.2, 0.4, 1)", "conduction_bottom_at": "zone-boundary point k = (0.5, 0, 0.5)", "least_direct_gap_eV": 6.02, "least_direct_gap_at": "zone-boundary point k = (0.5, 0, 0.5)", "band_gap_with_spin_orbit_eV": 5.69, "least_direct_gap_with_spin_orbit_eV": 5.75}, "structure": {"cell": {"a": 5.933, "c": 29.359}, "sites": [["Na", "6c", 0, 0, 0.0975], ["Tl", "6c", 0, 0, 0.2193], ["Tl", "6c", 0, 0, 0.3713], ["Al", "3a", 0, 0, 0], ["Al", "3b", 0, 0, 0.5], ["F", "18h", 0.1446, 0.8554, 0.5355], ["F", "18h", 0.1432, 0.8568, 0.9636]], "relaxed_in": "r²SCAN", "starting_structure": "a calculated one from the Open Quantum Materials Database"}, "ground_state": {"method": "r²SCAN", "program": "dft", "energy_above_hull_meV_per_atom": 20, "band_gap_eV": 5.21, "band_gap_with_spin_orbit_eV": 4.91, "magnetic_order": "none"}, "notes_on_the_results": {"notes": ["The remaining notes are on the crystal's structure and ground state.", "The crystal lies 20 meV per atom above another structure of this formula, one from Alexandria in space group Fm-3m."]}, "run_times": {"this_property": ["HSE06 single point with band energies, 2 runs (20 atoms): 22 s (16 k-points, bands at 2 k-points) and 35 s (25 k-points, bands at 3 k-points) on 16 vCPUs (Intel Xeon).", "HSE06+SOC single point with band energies (20 atoms, 16 k-points, bands at 2 k-points): 2.2 min on 32 vCPUs (Intel Xeon).", "Together these used 85 vCPU-minutes."]}}